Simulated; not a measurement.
{"formula": "KVPO4·H2O", "space_group": "Pmn2_1", "property": "band gap", "method": {"name": "HSE06, without phonons or spin–orbit coupling", "program": "dft", "known_error": "In our tests on seven magnetic oxides of Ti or V, HSE06's gap was 0.9 to 2.2 eV wider than the measured one."}, "notes": ["Excitations within a partly filled d shell can absorb light far below this gap.", "Coordinates of k are in the reciprocal axes of the conventional cell.", "The remaining notes are on the crystal's structure and ground state.", "r²SCAN+U can choose the wrong magnetic order, or give one to a crystal that really has none."], "structure": {"cell": {"a": 5.618, "b": 8.301, "c": 4.806}, "sites": [["K", "2a", 0, 0.0439, 0], ["V", "2a", 0, 0.4853, 0.132], ["H", "4b", 0.1379, 0.3011, 0.5583], ["P", "2a", 0, 0.7184, 0.5513], ["O", "2a", 0, 0.2887, 0.4363], ["O", "2a", 0, 0.6856, 0.8637], ["O", "2a", 0, 0.898, 0.4937], ["O", "4b", 0.2194, 0.6342, 0.4079]], "relaxed_in": "r²SCAN+U (U = 1 eV on V)", "starting_structure": "a calculated one from the Open Quantum Materials Database"}, "values": {"band_gap_eV": 3.7, "gap_type": "indirect", "valence_top_at": "zone-boundary point k = (0.5, 0.5, 0)", "conduction_bottom_at": "Γ", "least_direct_gap_eV": 3.79, "least_direct_gap_at": "Γ", "sizes_of_the_largest_moments_within_atomic_spheres_μB": {"V": 2.26}}, "ground_state": {"method": "r²SCAN+U", "program": "dft", "energy_above_hull_meV_per_atom": 20, "band_gap_eV": 2.79, "magnetic_order": "antiferromagnetic"}, "run_times": {"this_property": ["HSE06 single point (20 atoms, 32 k-points, spin-polarised): 40 s on 16 vCPUs (Intel Xeon)."]}}